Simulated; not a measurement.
{"formula": "Cd3ZnO4", "space_group": "Pmn2_1", "property": "Seebeck coefficient against doping and temperature", "of": {"carriers": "holes"}, "method": {"name": "Boltzmann equation at a constant relaxation time, on HSE06's bands with spin–orbit coupling, as our own script fitted them to its levels and r²SCAN's", "program": "The DFT code and BoltzTraP2 26.3.1", "known_error": "In our tests on 16 doped crystals with gaps under 1 eV in r²SCAN, it missed 66 measured coefficients by 20 μV/K in the median, and nine in ten by under 70."}, "notes": ["BoltzTraP2 interpolated the bands from 114 k-points that symmetry leaves distinct, and misses further points near the edges by about 1 meV.", "Each mass is that of one parabolic band with as many holes and the same conductivity or Seebeck coefficient.", "The values without an axis are for grains of all orientations side by side.", "While one sign of carrier conducts, the coefficient depends on how the relaxation time changes with energy, and not on its length. The second set of values has scattering in proportion to the density of states, which in doped crystals missed measurements by more, nearly always falling short, and sometimes had the wrong sign.", "Doping only moves the Fermi level in the static crystal's bands, which is crude at 10²¹ per cm³. Phonon drag and polarons are left out, and whether the crystal can be so doped or so heated isn't calculated.", "The remaining notes are on the crystal's structure and ground state.", "The gap of an oxide of Zn, Cd, In or tetravalent Sn in r²SCAN is often half the real one."], "caution": "Some of these results are doubtful; see the notes after them.", "values": {"net_doping_per_cm3": [1e+18, 1e+19, 1e+20, 1e+21], "seebeck_coefficient_microvolt_per_K": {"300 K": [615, 418, 230, 87], "600 K": [722, 524, 329, 155], "900 K": [774, 582, 386, 199]}, "seebeck_coefficient_with_scattering_by_density_of_states_microvolt_per_K": {"300 K": [514, 320, 157, 44], "600 K": [641, 443, 253, 98], "900 K": [402, 505, 314, 138]}, "seebeck_coefficient_by_axis_microvolt_per_K": {"a": {"300 K": [600, 404, 221, 86], "600 K": [713, 516, 321, 149], "900 K": [766, 574, 377, 192]}, "b": {"300 K": [620, 422, 231, 85], "600 K": [720, 522, 326, 152], "900 K": [771, 579, 382, 196]}, "c": {"300 K": [633, 436, 246, 93], "600 K": [737, 539, 343, 166], "900 K": [788, 597, 400, 212]}}, "conductivity_over_relaxation_time_1e18_per_ohm_m_s": {"300 K": [0.016, 0.16, 1.6, 14], "600 K": [0.015, 0.15, 1.5, 14], "900 K": [0.014, 0.14, 1.4, 13]}, "conductivity_over_relaxation_time_by_axis_1e18_per_ohm_m_s": {"a": {"300 K": [0.019, 0.19, 1.8, 16], "600 K": [0.016, 0.16, 1.6, 15], "900 K": [0.015, 0.15, 1.5, 14]}, "b": {"300 K": [0.018, 0.18, 1.8, 16], "600 K": [0.016, 0.16, 1.6, 15], "900 K": [0.015, 0.15, 1.5, 14]}, "c": {"300 K": [0.011, 0.11, 1.1, 12], "600 K": [0.011, 0.11, 1.1, 12], "900 K": [0.011, 0.11, 1.1, 11]}}, "undoped_seebeck_coefficient_microvolt_per_K": {"900 K": -579}, "undoped_seebeck_coefficient_with_scattering_by_density_of_states_microvolt_per_K": {"900 K": -698}, "undoped_seebeck_coefficient_by_axis_microvolt_per_K": {"a": {"900 K": -570}, "b": {"900 K": -565}, "c": {"900 K": -603}}, "undoped_conductivity_over_relaxation_time_1e18_per_ohm_m_s": {"900 K": 0.0028}, "undoped_conductivity_over_relaxation_time_by_axis_1e18_per_ohm_m_s": {"a": {"900 K": 0.0028}, "b": {"900 K": 0.0029}, "c": {"900 K": 0.0027}}, "undoped_carriers_of_each_sign_per_cm3": {"900 K": 2e+16}, "fermi_level_below_the_valence_band_top_eV": {"300 K": [-0.11, -0.05, 0.02, 0.14], "600 K": [-0.29, -0.17, -0.05, 0.11], "900 K": [-0.49, -0.31, -0.13, 0.07]}, "conductivity_mass_in_electron_masses": {"300 K": [1.8, 1.8, 1.8, 2.0], "600 K": [1.9, 1.9, 1.9, 2.0], "900 K": [2.0, 2.0, 2.1, 2.1]}, "seebeck_mass_in_electron_masses": {"300 K": [2.6, 2.6, 2.7, 3.1], "600 K": [2.9, 2.9, 3.0, 3.2], "900 K": [3.1, 3.1, 3.1, 3.2]}, "highest_power_factor_over_relaxation_time_1e10_W_per_m_K2_s": {"300 K": 11, "600 K": 33, "900 K": 52}, "doping_at_that_power_factor_per_cm3": {"300 K": 1e+21, "600 K": 1e+21, "900 K": 1e+21}, "seebeck_coefficient_at_that_power_factor_microvolt_per_K": {"300 K": 87, "600 K": 155, "900 K": 199}, "with_a_coefficient_of_at_least_100_microvolt_per_K": {"highest_power_factor_over_relaxation_time_1e10_W_per_m_K2_s": {"300 K": 11}, "doping_at_that_power_factor_per_cm3": {"300 K": 7e+20}, "seebeck_coefficient_at_that_power_factor_microvolt_per_K": {"300 K": 100}}, "gap_of_these_bands_eV": 1.29}, "structure": {"cell": {"a": 7.052, "b": 6.117, "c": 5.57}, "sites": [["Cd", "2a", 0, 0.1581, 0], ["Cd", "4b", 0.2477, 0.3307, 0.498], ["Zn", "2a", 0, 0.8292, 0.4963], ["O", "2a", 0, 0.1361, 0.6028], ["O", "2a", 0, 0.8259, 0.1433], ["O", "4b", 0.233, 0.6771, 0.6003]], "relaxed_in": "r²SCAN", "starting_structure": "a calculated one from the Alexandria database"}, "ground_state": {"method": "r²SCAN", "program": "dft", "energy_above_hull_meV_per_atom": 62, "magnetic_order": "none"}, "notes_on_the_results": {"notes": ["The bands are r²SCAN's, corrected by a fit to HSE06's own levels at 38 k-points. Near the edges the fit misses a point that is left out of it by about 5 meV, on average.", "The bands have a gap of 1.29 eV, against a gap of 0.25 eV in r²SCAN with spin–orbit coupling.", "Within 0.3 eV of their top, the valence bands have maxima at Γ (one valley) and at Γ (one valley, 0.03 eV lower).", "At 900 K and light doping, the undoped crystal's own electrons and holes shrink the second set's values, which then hang on the gap.", "The undoped values hang on the gap, and the coefficient above all on the assumption that electrons and holes have the same relaxation time. At 900 K they hold only for a perfect crystal, since a real one's defects can outnumber so few carriers. At 300 and 600 K the gap is too wide for the sums to give them.", "The highest power factor is sought among the dopings of 10¹⁷ to 10²¹ per cm³ that give the coefficient the carriers' own sign, and leave the Fermi level within 0.5 eV of the gap. At 300, 600 and 900 K it is still rising at one of those limits. At 300 K its coefficient is under 100 μV/K in size, so the carriers' own conduction of heat would leave a poor thermoelectric."]}, "run_times": {"this_property": ["r²SCAN+SOC single point with band energies, 7 runs (16 atoms, 72 k-points): from 18 s (bands at 8 k-points) to 40 s (bands at 39 k-points) on 16 vCPUs, summing to 3.4 min.", "Gaussian-process model of a hybrid's correction to the bands, 3 runs: 2 s each on 4 vCPUs (AMD EPYC), summing to 6 s.", "HSE06+SOC single point with band energies, 5 runs (16 atoms, 3×3×3 k-mesh, bands at 6 k-points, light settings): 1.9 to 2.5 min each on 32 vCPUs, summing to 11 min.", "BoltzTraP2, band interpolation and Boltzmann transport (16 atoms, 22 bands, 114 irreducible k-points): 17 s on 4 vCPUs (AMD EPYC).", "BoltzTraP2, band interpolation and search for valleys (16 atoms, 22 bands, 114 irreducible k-points): 9 s on 4 vCPUs (AMD EPYC).", "Together these used 6.7 vCPU-hours."]}}